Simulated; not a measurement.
{"formula": "Eu2MgH6", "space_group": "P-3m1", "property": "effective masses", "method": {"name": "r²SCAN without spin–orbit coupling or phonons, as the bare bands' conductivity masses, averaged over each edge's carriers at 300 K", "program": "The DFT code and BoltzTraP2 26.3.1", "known_error": "We have no test on magnets, whose masses depend strongly on the functional."}, "notes": ["A carrier's mass is the harmonic mean over directions.", "The distance to the next band is the least at one k-point, among the states within 0.1 eV of the edge.", "A density-of-states mass is that of one band with both spins which would hold as many carriers.", "Spin–orbit coupling on its heavy atoms can change the masses markedly.", "The moments are held in their order, which a real crystal may have lost at 300 K. Another order, even of nearly the same energy, can halve or double a heavy mass.", "r²SCAN puts europium's filled 4f states too high, so the holes here may be theirs where a real crystal's aren't.", "Coordinates of k are in the reciprocal axes of the conventional cell.", "The remaining notes are on the crystal's structure and ground state.", "r²SCAN can make the volume of a compound of divalent Eu 5% too small.", "r²SCAN puts europium's filled 4f states too high, so the real gap may be much wider than r²SCAN's.", "r²SCAN can choose the wrong magnetic order, or give one to a crystal that really has none."], "caution": "Some of these results are doubtful; see the notes after them.", "structure": {"cell": {"a": 5.382, "c": 4.068}, "sites": [["Eu", "2d", "1/3", "2/3", 0.2612], ["Mg", "1a", 0, 0, 0], ["H", "6i", 0.1797, 0.8203, 0.7627]], "relaxed_in": "r²SCAN", "starting_structure": "a calculated one from the Materials Project"}, "values": {"electron_mass_mₑ": 0.54, "electron_masses_by_direction_mₑ": {"in the ab plane": 0.49, "along c": 0.65}, "electron_density_of_states_mass_mₑ": 1.1, "effective_density_of_conduction_states_at_300_K_per_cm3": 2.9e+19, "conduction_bottom_at": "near k = (0, 0.49, 0.33)", "distance_to_the_next_conduction_band_of_its_spin_eV": 0.55, "distance_to_the_conduction_bottom_of_the_other_spin_eV": 0.35, "hole_mass_mₑ": 1.2, "hole_masses_by_direction_mₑ": {"in the ab plane": 2.9, "along c": 0.57}, "hole_density_of_states_mass_mₑ": 2.3, "effective_density_of_valence_states_at_300_K_per_cm3": 8.9e+19, "valence_top_at": "M", "distance_to_the_next_valence_band_of_its_spin_eV": 0.06, "distance_to_the_valence_top_of_the_other_spin_eV": 2.51}, "ground_state": {"method": "r²SCAN", "program": "dft", "energy_above_hull_meV_per_atom": 7, "magnetic_order": "ferromagnetic"}, "notes_on_the_results": {"notes": ["HSE06 puts the valence top at K, so the holes' masses may differ from these.", "The gap of these bands, 0.44 eV, is well under HSE06's, 1.73, so their edges may be other states than the real ones, or have other shapes."]}, "run_times": {"this_property": ["r²SCAN single point with band energies, 5 runs (9 atoms, 480 k-points, spin-polarised): from 10 s (bands at 69 k-points) to 12 s (bands at 320 k-points) on 16 vCPUs (AMD EPYC), summing to 57 s.", "r²SCAN single point with band energies (9 atoms, 480 k-points, bands at 18 k-points, spin-polarised): 19 s on 4 vCPUs (AMD EPYC).", "BoltzTraP2, band interpolation and Boltzmann transport (9 atoms, 15 bands, 578 irreducible k-points): 65 s on 4 vCPUs (Intel Xeon).", "Together these used 21 vCPU-minutes."]}}